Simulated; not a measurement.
{"formula": "V6PdGa", "space_group": "Pm-3", "property": "a calculation that gave no result", "of": {"calculation": "magnetocrystalline anisotropy", "settings": {"functional": "r2SCAN", "self-consistent": false}}, "method": {"name": "magnetocrystalline anisotropy, for the crystal as relaxed in r²SCAN", "program": "dft"}, "notes": ["The remaining notes are on the crystal's structure and ground state.", "r²SCAN can give a metal moments that are too large, or that the real one lacks, and can choose the wrong order."], "caution": "The crystal's structure or ground state is in some doubt; see the notes after the results.", "structure": {"cell": {"a": 4.794}, "sites": [["V", "6f", 0.2494, 0, 0.5], ["Pd", "1a", 0, 0, 0], ["Ga", "1b", 0.5, 0.5, 0.5]], "relaxed_in": "r²SCAN", "starting_structure": "a calculated one, made by putting other elements into a structure from the Materials Project or the Crystallography Open Database and relaxing it with the learned potential PET-OMat"}, "ground_state": {"method": "r²SCAN", "program": "dft", "energy_above_hull_meV_per_atom": 21, "magnetic_order": "antiferromagnetic"}, "notes_on_the_results": {"notes": ["The anisotropy is not settled, since the spins' response to spin–orbit coupling comes out unstable. An unstable response may be the method's fault, or the calculated collinear order may be no minimum.", "The remaining notes are on the crystal's structure and ground state.", "In its magnetic order, a distortion strains the crystal by up to 0.6% and shifts atoms by up to 0.01 Å, which is averaged out in the structure that is given."]}, "run_times": {"this_calculation": ["r²SCAN single point with force-theorem magnetic anisotropy, stopped by an error, 3 runs (8 atoms, 432 k-points, spin-polarised): 59 to 91 s each on 16 vCPUs (AMD EPYC), summing to 3.6 min."]}}